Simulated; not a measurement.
{"series": "Non-metal atoms through graphene with a divacancy", "what_changes": "the atom", "about": "These values are gathered from the members' own records, and the series may have further members that aren't given here. A pair of members is compared in the methods that have both. The methods disagree on it if two put it in opposite orders, each by more than any stated margin, and it's otherwise too close to tell if one is within that margin. Signs are counted likewise. A percentage is null where the mean size is within the margin. Agreement between methods doesn't show that they're right.", "quantities": [{"quantity": "the barrier for one neutral atom to pass through, from where it lands on the upper face (0 where it falls into the opening; a low one can hide a deep trap, as it leaves out the energy to get away), in eV", "methods_and_checks": ["Plane-wave PAW DFT in VASP 6.6.1, on a neutral, free-standing sheet. r²SCAN+rVV10 (in TaS₂ and NbS₂, rev-vdW-DF2) relaxed the minima and paths, which the learned potential PET-MAD-S 1.6 proposed, and the other functionals are single points at its structures. Energies are static, with no zero-point terms. This kind missed its only measured barrier: r²SCAN+rVV10 gives 4.2 eV for H through flat graphene, four times the 1.0 eV that one lab infers for it (Sun et al., arXiv:1912.09220), perhaps of another process. H's binding to graphene is within 3% of a value inferred from its lifetime on graphite, and Si's bond in graphene's vacancy within 4% of its imaged length. Six of seven observed sites or moments are right. The exception is H on h-BN, which is seen on B in a thin film, and here rests unbonded. Nothing is checked for the chalcogenides, or for a barrier at a defect. The search can miss a lower path or minimum. Two random cases that were searched again, harder and from another seed, gave the same within 1 meV, which is too few to say how often. The cell's size is still untested for atoms. The other functionals are at the main one's lattice constant, so part of their spread is strain. In graphene and h-BN, RPBE gains about 0.8 eV for each Å by which the sheet's bonds lengthen in all, which can be most of a low barrier, and rev-vdW-DF2 a third of that. "], "members": [{"member": "H", "note": "A trap lies on the path, out of which the atom has to climb about 0.4 eV in r²SCAN+rVV10, more than the barrier from above. In r²SCAN+rVV10 the top lies 2.3 eV under the free atom, so the barrier and any rate are only those of moving between two bound sites, and not of getting free. In r²SCAN+rVV10 the opening holds the atom 1.9 eV more tightly than the perfect sheet's face does, so getting away costs more than passing.", "r²SCAN+rVV10": 0.08, "HSE06+D3(BJ)": 0.13, "rev-vdW-DF2": 0.16, "RPBE+D3(0)": 0.21}, {"member": "C", "note": "From above the atom relaxes as far as it does from below, so no barrier was found on the way in. What holds it back is the depth of its minimum. In r²SCAN+rVV10 the opening holds the atom 7.0 eV more tightly than the perfect sheet's face does, so getting away costs more than passing. The guest is one of the sheet's own elements, so it can fill an empty site, or change places with one of the sheet's atoms. Only its own passage was searched, and such an exchange may be far easier, so no rate is given. 2 of the proposed minima didn't relax in DFT, and could be lower.", "r²SCAN+rVV10": 0.0}, {"member": "N", "note": "From above the atom relaxes as far as it does from below, so no barrier was found on the way in. What holds it back is the depth of its minimum. Another drop stopped further out, at a height of 2.6 Å and 7.0 eV higher in r²SCAN+rVV10, and the hop in from there wasn't climbed. In r²SCAN+rVV10 the opening holds the atom 6.7 eV more tightly than the perfect sheet's face does, so getting away costs more than passing.", "r²SCAN+rVV10": 0.0}, {"member": "O", "note": "From above the atom relaxes as far as it does from below, so no barrier was found on the way in. What holds it back is the depth of its minimum. In r²SCAN+rVV10 the opening holds the atom 5.4 eV more tightly than the perfect sheet's face does, so getting away costs more than passing.", "r²SCAN+rVV10": 0.0}, {"member": "F", "note": "There is no barrier to give, as no path gave a reliable top. The roughly relaxed images of a path with no reliable top rise to about 0.9 eV over the upper landing, in r²SCAN+rVV10 on the quicker settings, though they may have skipped a higher point, or lie over a lower way."}, {"member": "Si", "note": "A trap lies on the path, out of which the atom has to climb about 5.6 eV in r²SCAN+rVV10, more than the barrier from above. In r²SCAN+rVV10 the top lies 2.6 eV under the free atom, so the barrier and any rate are only those of moving between two bound sites, and not of getting free. In r²SCAN+rVV10 the opening holds the atom 7.7 eV more tightly than the perfect sheet's face does, so getting away costs more than passing.", "r²SCAN+rVV10": 0.32, "HSE06+D3(BJ)": 0.4, "rev-vdW-DF2": 0.43, "RPBE+D3(0)": 0.49}, {"member": "S", "note": "From above the atom relaxes as far as it does from below, so no barrier was found on the way in. What holds it back is the depth of its minimum. Another drop stopped further out, at a height of 1.2 Å and 1.7 eV higher in r²SCAN+rVV10, and the hop in from there wasn't climbed. In r²SCAN+rVV10 the opening holds the atom 5.5 eV more tightly than the perfect sheet's face does, so getting away costs more than passing.", "r²SCAN+rVV10": 0.0}, {"member": "Cl", "r²SCAN+rVV10": 1.43, "HSE06+D3(BJ)": 1.28, "rev-vdW-DF2": 1.88, "RPBE+D3(0)": 2.35}, {"member": "Se", "note": "In r²SCAN+rVV10 the top lies 4.8 eV under the free atom, so the barrier and any rate are only those of moving between two bound sites, and not of getting free. In r²SCAN+rVV10 the opening holds the atom 4.7 eV more tightly than the perfect sheet's face does, so getting away costs more than passing. At the top the sheet's bonds are 0.13 Å shorter in all than at the landing. By a fit across our cases, that alone raises RPBE+D3(0)'s value by about 0.1 eV, as the sheet isn't at its own lattice constant, so the spread here isn't that of the fully relaxed methods.", "r²SCAN+rVV10": 0.12, "HSE06+D3(BJ)": 0.1, "rev-vdW-DF2": 0.2, "RPBE+D3(0)": 0.27}, {"member": "Br", "note": "In r²SCAN+rVV10 the top lies 0.8 eV over the free atom, so a landed atom leaves the sheet more easily than it passes, unless leaving has as high a barrier, which wasn't calculated.", "r²SCAN+rVV10": 1.85, "HSE06+D3(BJ)": 1.74, "rev-vdW-DF2": 2.29, "RPBE+D3(0)": 2.71}]}, {"quantity": "the atom's binding energy in the deepest minimum that was found at the opening with the sheet's atoms in their places, from the free atom (positive where it binds), in eV", "methods_and_checks": ["Plane-wave PAW DFT in VASP 6.6.1, on a neutral, free-standing sheet. r²SCAN+rVV10 (in TaS₂ and NbS₂, rev-vdW-DF2) relaxed the minima and paths, which the learned potential PET-MAD-S 1.6 proposed, and the other functionals are single points at its structures. Energies are static, with no zero-point terms. This kind missed its only measured barrier: r²SCAN+rVV10 gives 4.2 eV for H through flat graphene, four times the 1.0 eV that one lab infers for it (Sun et al., arXiv:1912.09220), perhaps of another process. H's binding to graphene is within 3% of a value inferred from its lifetime on graphite, and Si's bond in graphene's vacancy within 4% of its imaged length. Six of seven observed sites or moments are right. The exception is H on h-BN, which is seen on B in a thin film, and here rests unbonded. Nothing is checked for the chalcogenides, or for a barrier at a defect. The search can miss a lower path or minimum. Two random cases that were searched again, harder and from another seed, gave the same within 1 meV, which is too few to say how often. The cell's size is still untested for atoms. The other functionals are at the main one's lattice constant, so part of their spread is strain. In graphene and h-BN, RPBE gains about 0.8 eV for each Å by which the sheet's bonds lengthen in all, which can be most of a low barrier, and rev-vdW-DF2 a third of that. "], "members": [{"member": "H", "r²SCAN+rVV10": 2.71, "HSE06+D3(BJ)": 2.66, "rev-vdW-DF2": 2.32}, {"member": "C", "note": "2 of the proposed minima didn't relax in DFT, and could be lower.", "r²SCAN+rVV10": 8.03, "HSE06+D3(BJ)": 8.12, "rev-vdW-DF2": 7.62, "RPBE+D3(0)": 7.08}, {"member": "N", "r²SCAN+rVV10": 7.19, "HSE06+D3(BJ)": 7.41, "rev-vdW-DF2": 7.23, "RPBE+D3(0)": 6.71}, {"member": "O", "r²SCAN+rVV10": 7.22, "HSE06+D3(BJ)": 7.22, "rev-vdW-DF2": 7.18, "RPBE+D3(0)": 6.53}, {"member": "F", "r²SCAN+rVV10": 2.64, "HSE06+D3(BJ)": 2.45, "rev-vdW-DF2": 2.91, "RPBE+D3(0)": 2.55}, {"member": "Si", "r²SCAN+rVV10": 8.23, "HSE06+D3(BJ)": 8.46, "rev-vdW-DF2": 7.57, "RPBE+D3(0)": 6.91}, {"member": "S", "r²SCAN+rVV10": 6.1, "HSE06+D3(BJ)": 6.33, "rev-vdW-DF2": 5.7, "RPBE+D3(0)": 5.06}, {"member": "Cl", "r²SCAN+rVV10": 1.4, "HSE06+D3(BJ)": 1.33, "rev-vdW-DF2": 1.54, "RPBE+D3(0)": 1.32}, {"member": "Se", "r²SCAN+rVV10": 4.92, "HSE06+D3(BJ)": 5.16, "rev-vdW-DF2": 4.45, "RPBE+D3(0)": 3.72}, {"member": "Br", "r²SCAN+rVV10": 1.04, "HSE06+D3(BJ)": 0.94, "rev-vdW-DF2": 1.16, "RPBE+D3(0)": 0.96}]}]}